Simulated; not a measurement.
{"material": "amorphous SiO₂/largely crystalline HfO₂ with an oxide layer of 50% Sm and 50% Sr", "family": "dipole layers between amorphous silica and largely crystalline hafnia", "design": {"dopant": "Sm", "codopant": "Sr", "share": 50}, "added_cations_1e14_per_cm2": {"Sm": 3.63, "Sr": 3.63}, "method": "Learned potentials made this structure. NEP89 quenched the two films, and PET-MAD relaxed them, and then, with every mass set to 25 u, melted the middle of the stack at 5000 K, held it at 3200 K for 4.5 ps, cooled it to 1400 K in 9 ps and then to 100 K, and relaxed it. r²SCAN in our DFT code at 500 eV (PAW, Γ point, dipole correction) then relaxed it for up to 12 steps, towards 0.12 eV/Å. Atoms tagged 0 stayed where the potentials put them, and those tagged 2 moved as one body. The undoped stacks' and crystalline oxides' values were calculated beforehand in our DFT code, with the same PAW files. A threshold shift is the vacuum step of a blank, which is the same stack with a layer of HfO₂, less this stack's. The learned potential is poor for open 4f shells, so it melted Y in place of Sm, and only the DFT relaxation tells the two apart. There Sm is trivalent, with its 4f electrons held in the core, so their levels are left out of the gap.", "check_against_measurements": "This method missed its check: for six elements, differences between mean shifts were 0.32 V off, where 0.25 was allowed and predicting no change gives 0.44. That supports a large change's direction, and not its size. The other quantities are unchecked. No measured shift was compared for Sm. Measured with Sr alone, in other stacks: the most negative of five caps of unknown dose (Kirsch et al., Applied Physics Letters, 2008), whose shifts were 0.25 to 0.6 V in size (Sivasubramani et al., VLSI Symposium 2007).", "limits": "There is no silicon channel, gate metal or fixed charge, and the layer was put at the interface by hand. The potentials have no explicit long-range electrostatics. PET-MAD's energies favour large dipoles more than r²SCAN's do, so it probably exaggerates differences between layers. The slab's free faces can set its gap. The melt's height is fixed by an assumed volume for each oxide, which the added thickness mostly repeats.", "note": "This is one small glass. Its step scatters from glass to glass by 0.6 to 1.2 V, depending on the layer, so only the mean of many is a prediction. A state's shares are as our DFT code divides it among the atoms, and another division would give other shares.", "caution": "Some of these results are doubtful; see the notes after them.", "zero_of_the_shifts": "The blank only adds HfO₂ to HfO₂, which should shift nothing, yet its vacuum step lies 0.26 ± 0.05 V from that of the stack with no layer, for an unknown cause. So the zero of these shifts is unsure by about that much, and those from the blank were mostly more negative than the measured ones.", "threshold_shift_of_all_cells_V": {"mean": -0.923, "standard_error": 0.067, "cells": 128, "mean_from_the_stack_with_no_layer": -0.659}, "r2SCAN": {"vacuum_step_hafnia_less_silica_eV": -0.023, "slab_gap_eV": 3.931, "highest_filled_state_shares": {"O": 0.95, "Si": 0.0, "Hf": 0.04, "Sr": 0.0, "Sm": 0.01}, "lowest_empty_state_shares": {"O": 0.61, "Si": 0.08, "Hf": 0.04, "Sr": 0.08, "Sm": 0.19}, "threshold_shift_V": -1.807, "largest_force_left_eV_per_angstrom": 0.115, "dopants": {"Sm": {"effective_coordination_number": 5.49, "oxygen_bond_angstrom": 2.353, "share_of_its_oxygens_on_Si": 0.5, "share_of_its_oxygens_on_Hf": 0.59}, "Sr": {"effective_coordination_number": 4.94, "oxygen_bond_angstrom": 2.545, "share_of_its_oxygens_on_Si": 0.6, "share_of_its_oxygens_on_Hf": 0.45}}, "Si_O_Si_bridges": 42, "oxygens_on_one_Si": 12, "O_O_bonds": 0}, "structure_from_the_learned_potentials": {"cell_angstrom": [10.5, 10.5, 29.0], "elements": "O O Si O O Si O O O O Si Si O Si O O Si Si Si O Si O O O Si Si O O O O Si Si O O O O Si O O O O O Si O Si Si O Si O O O O Si O O O O O O O O Si O Si Si Si O O Si O O O O O Hf O O O O O O Hf Hf Hf Hf O Hf Hf O O O O O O O Hf O Hf O O O O O O Hf O Hf Hf O O Hf O Hf O O O O O Hf Hf Hf O O Hf O O O Hf O O O Hf Hf O O Hf O O O O Hf Hf O O Sr Sm O O Sm O O O O O Sr Sm Sm O Sr O Sr O", "tags": "100111001101111001110010100101000110100000010100001100010110011111110101211221212111122111112222212112211222112221221111111122221112212212112222111111111111111111", "positions_angstrom": [[0.129, 3.398, 11.303], [4.109, 6.675, 7.25], [1.584, 4.051, 7.773], [8.954, 10.196, 12.023], [6.47, 6.215, 11.282], [1.55, 4.125, 10.947], [2.352, 7.379, 5.497], [8.678, 5.124, 7.39], [4.271, 1.623, 10.113], [8.736, 3.607, 9.483], [1.629, 8.667, 6.218], [7.268, 5.615, 12.669], [9.349, 7.778, 11.099], [1.364, 9.275, 9.247], [7.005, 0.765, 13.366], [1.655, 8.47, 7.844], [7.398, 9.168, 8.306], [4.864, 7.965, 15.616], [8.505, 1.122, 12.795], [2.698, 3.167, 11.658], [3.836, 0.393, 6.075], [2.869, 3.189, 7.305], [4.037, 8.01, 12.092], [0.127, 3.354, 7.609], [3.685, 8.1, 10.54], [7.943, 5.652, 6.026], [7.91, 9.407, 5.206], [10.366, 9.688, 9.646], [6.96, 10.434, 7.386], [2.06, 8.331, 10.399], [5.672, 6.67, 7.67], [6.789, 10.482, 5.765], [5.194, 10.15, 5.525], [2.12, 0.213, 9.34], [4.634, 10.354, 13.258], [5.534, 3.272, 6.432], [9.174, 9.29, 10.679], [0.074, 8.82, 5.73], [6.182, 8.06, 8.366], [6.534, 6.389, 6.339], [7.602, 4.289, 5.154], [2.514, 9.981, 5.823], [3.943, 3.288, 6.076], [4.334, 9.461, 9.837], [9.007, 8.393, 5.932], [5.407, 1.206, 13.734], [3.984, 0.674, 7.681], [2.973, 6.073, 6.244], [8.116, 2.613, 7.057], [3.692, 1.853, 5.321], [9.56, 1.681, 13.812], [1.798, 4.212, 9.366], [9.042, 3.619, 7.905], [3.614, 4.779, 5.422], [7.008, 1.477, 5.121], [4.213, 6.681, 9.964], [8.846, 6.849, 5.379], [1.613, 5.567, 11.605], [8.519, 4.742, 11.948], [8.65, 8.45, 7.53], [5.913, 5.393, 8.638], [3.728, 0.381, 9.238], [8.252, 2.144, 11.534], [9.022, 3.454, 11.06], [4.242, 2.764, 11.256], [5.422, 5.593, 10.179], [8.196, 6.706, 13.479], [4.871, 4.187, 10.745], [7.038, 2.917, 5.891], [7.77, 9.547, 9.83], [1.665, 5.462, 6.995], [5.002, 2.361, 12.592], [0.38, 5.947, 23.873], [9.325, 4.06, 18.131], [2.771, 4.083, 19.636], [8.02, 7.688, 21.864], [5.3, 0.693, 22.059], [1.056, 1.173, 17.153], [8.064, 2.436, 23.818], [4.018, 9.656, 20.285], [0.374, 2.447, 23.878], [4.947, 9.359, 18.544], [2.075, 7.654, 19.786], [0.276, 5.66, 18.111], [1.311, 6.846, 15.46], [0.373, 9.449, 23.879], [6.772, 4.187, 23.446], [8.081, 7.611, 19.54], [8.862, 9.434, 20.079], [3.659, 0.582, 18.061], [1.458, 5.697, 19.877], [9.082, 5.932, 20.201], [8.02, 4.185, 21.86], [8.064, 9.433, 23.824], [5.299, 4.192, 22.056], [1.522, 7.698, 23.45], [0.049, 0.695, 22.062], [2.683, 0.755, 19.837], [2.77, 7.704, 21.863], [3.937, 2.426, 20.226], [9.952, 6.323, 16.165], [8.02, 0.684, 21.866], [5.299, 7.696, 22.058], [6.834, 2.611, 19.424], [4.994, 6.12, 18.543], [0.047, 7.697, 22.063], [4.184, 2.443, 22.345], [6.77, 7.688, 23.448], [9.15, 0.909, 18.172], [2.275, 0.536, 14.605], [1.52, 0.697, 23.453], [8.069, 5.932, 23.819], [9.435, 2.442, 22.347], [5.434, 6.772, 16.597], [5.623, 2.441, 23.873], [2.815, 9.449, 23.823], [4.168, 4.35, 18.163], [1.408, 2.303, 19.938], [8.018, 4.166, 19.708], [2.482, 10.452, 16.439], [0.049, 2.417, 18.5], [9.276, 2.46, 20.242], [3.5, 7.57, 14.779], [7.873, 0.861, 19.699], [2.771, 4.195, 21.86], [2.82, 5.948, 23.814], [2.818, 2.45, 23.821], [9.437, 5.941, 22.346], [0.173, 7.566, 18.898], [1.921, 6.259, 17.199], [4.001, 5.823, 20.28], [9.433, 9.444, 22.35], [6.769, 0.688, 23.45], [6.444, 0.123, 18.553], [5.627, 5.941, 23.87], [4.187, 5.944, 22.341], [6.159, 5.068, 13.639], [0.049, 4.192, 22.062], [1.448, 9.672, 19.446], [1.38, 3.88, 17.997], [1.525, 4.195, 23.448], [4.183, 9.445, 22.348], [5.622, 9.44, 23.876], [2.77, 0.702, 21.866], [3.716, 5.499, 13.251], [2.696, 9.263, 13.382], [5.18, 1.745, 15.196], [6.112, 7.893, 19.334], [10.217, 9.46, 17.941], [6.933, 5.546, 18.709], [6.225, 8.212, 14.771], [8.342, 8.07, 17.586], [3.592, 7.732, 18.516], [4.41, 9.291, 16.465], [0.96, 2.658, 14.708], [7.722, 6.877, 15.835], [10.342, 6.539, 12.501], [1.279, 8.917, 16.388], [6.454, 8.883, 12.495], [1.541, 5.167, 14.415], [5.366, 2.303, 17.517], [0.95, 7.934, 13.651]]}, "structure_after_r2SCAN": {"cell_angstrom": [10.5, 10.5, 29.0], "elements": "O O Si O O Si O O O O Si Si O Si O O Si Si Si O Si O O O Si Si O O O O Si Si O O O O Si O O O O O Si O Si Si O Si O O O O Si O O O O O O O O Si O Si Si Si O O Si O O O O O Hf O O O O O O Hf Hf Hf Hf O Hf Hf O O O O O O O Hf O Hf O O O O O O Hf O Hf Hf O O Hf O Hf O O O O O Hf Hf Hf O O Hf O O O Hf O O O Hf Hf O O Hf O O O O Hf Hf O O Sr Sm O O Sm O O O O O Sr Sm Sm O Sr O Sr O", "tags": "100111001101111001110010100101000110100000010100001100010110011111110101211221212111122111112222212112211222112221221111111122221112212212112222111111111111111111", "positions_angstrom": [[0.045, 3.737, 11.343], [4.109, 6.675, 7.25], [1.584, 4.051, 7.773], [8.914, 9.998, 12.071], [6.277, 6.1, 11.327], [1.588, 4.157, 10.939], [2.352, 7.379, 5.497], [8.678, 5.124, 7.39], [4.247, 1.542, 10.118], [8.711, 3.59, 9.475], [1.629, 8.667, 6.218], [7.093, 5.521, 12.678], [9.251, 7.616, 10.945], [1.33, 9.25, 9.261], [6.95, 0.729, 13.23], [1.655, 8.47, 7.844], [7.398, 9.168, 8.306], [4.438, 7.783, 15.638], [8.508, 0.974, 12.758], [2.599, 3.037, 11.606], [3.836, 0.393, 6.075], [2.869, 3.189, 7.305], [4.01, 7.96, 12.089], [0.127, 3.354, 7.609], [3.644, 8.054, 10.544], [7.943, 5.652, 6.026], [7.91, 9.407, 5.206], [10.34, 9.638, 9.696], [6.96, 10.434, 7.386], [2.021, 8.322, 10.428], [5.672, 6.67, 7.67], [6.789, 10.482, 5.765], [5.194, 10.15, 5.525], [2.083, 0.191, 9.317], [4.521, 10.397, 13.212], [5.534, 3.272, 6.432], [9.117, 9.158, 10.676], [0.074, 8.82, 5.73], [6.182, 8.06, 8.366], [6.534, 6.389, 6.339], [7.602, 4.289, 5.154], [2.514, 9.981, 5.823], [3.943, 3.288, 6.076], [4.28, 9.4, 9.801], [9.007, 8.393, 5.932], [5.368, 1.204, 13.668], [3.984, 0.674, 7.681], [2.973, 6.073, 6.244], [8.116, 2.613, 7.057], [3.692, 1.853, 5.321], [9.504, 1.53, 13.836], [1.782, 4.189, 9.355], [9.042, 3.619, 7.905], [3.614, 4.779, 5.422], [7.008, 1.477, 5.121], [4.145, 6.661, 9.897], [8.846, 6.849, 5.379], [1.852, 5.594, 11.545], [8.222, 4.514, 11.979], [8.65, 8.45, 7.53], [5.913, 5.393, 8.638], [3.697, 0.326, 9.223], [8.477, 1.942, 11.426], [8.97, 3.4, 11.052], [4.165, 2.71, 11.223], [5.302, 5.54, 10.144], [8.011, 6.654, 13.393], [4.721, 4.123, 10.63], [7.038, 2.917, 5.891], [7.751, 9.551, 9.823], [1.665, 5.462, 6.995], [4.978, 2.401, 12.552], [-0.27, 5.653, 23.881], [8.785, 3.84, 18.124], [2.21, 3.759, 19.606], [7.37, 7.394, 21.872], [4.65, 0.399, 22.067], [0.462, 0.83, 17.184], [7.415, 2.142, 23.826], [3.368, 9.338, 20.296], [-0.275, 2.153, 23.886], [4.351, 9.061, 18.597], [1.495, 7.366, 19.788], [-0.16, 5.355, 17.928], [0.897, 6.708, 15.378], [-0.277, 9.156, 23.887], [6.122, 3.894, 23.454], [7.436, 7.302, 19.558], [8.254, 9.122, 20.06], [3.086, 0.317, 18.097], [0.91, 5.354, 19.741], [8.443, 5.67, 20.24], [7.37, 3.891, 21.868], [7.415, 9.139, 23.832], [4.65, 3.899, 22.064], [0.872, 7.404, 23.458], [-0.6, 0.401, 22.07], [2.052, 0.464, 19.857], [2.12, 7.41, 21.871], [3.33, 2.112, 20.24], [9.549, 6.104, 16.053], [7.37, 0.39, 21.874], [4.65, 7.402, 22.066], [6.271, 2.332, 19.417], [4.377, 5.808, 18.498], [-0.602, 7.403, 22.071], [3.534, 2.149, 22.353], [6.121, 7.394, 23.456], [8.52, 0.664, 18.16], [2.041, 0.447, 14.751], [0.87, 0.404, 23.461], [7.42, 5.638, 23.827], [8.786, 2.148, 22.355], [4.867, 6.498, 16.555], [4.974, 2.147, 23.881], [2.166, 9.155, 23.831], [3.595, 4.014, 18.129], [0.811, 2.047, 19.891], [7.449, 3.903, 19.705], [1.941, 10.179, 16.507], [-0.568, 2.14, 18.477], [8.691, 2.189, 20.234], [3.119, 7.444, 14.721], [7.284, 0.585, 19.719], [2.121, 3.902, 21.868], [2.171, 5.654, 23.822], [2.168, 2.157, 23.829], [8.788, 5.648, 22.354], [-0.295, 7.21, 18.787], [1.519, 5.863, 16.992], [3.412, 5.513, 20.253], [8.784, 9.15, 22.358], [6.119, 0.394, 23.458], [5.847, -0.186, 18.62], [4.977, 5.647, 23.878], [3.538, 5.65, 22.349], [6.063, 5.038, 13.786], [-0.6, 3.898, 22.07], [0.84, 9.374, 19.443], [0.828, 3.499, 17.804], [0.875, 3.901, 23.456], [3.533, 9.151, 22.356], [4.972, 9.147, 23.884], [2.121, 0.408, 21.874], [3.553, 5.434, 13.335], [2.47, 9.247, 13.3], [5.235, 1.756, 15.133], [5.474, 7.564, 19.333], [9.588, 9.152, 17.855], [6.306, 5.216, 18.692], [5.812, 8.023, 14.814], [7.761, 7.669, 17.6], [2.968, 7.445, 18.476], [3.95, 9.078, 16.501], [0.703, 2.638, 15.014], [7.222, 6.435, 15.736], [10.272, 6.268, 12.4], [0.771, 8.632, 16.311], [6.346, 8.809, 12.617], [1.101, 5.087, 14.179], [4.878, 1.979, 17.499], [0.699, 7.847, 13.548]]}, "notes_on_the_results": {"known_limit": "Where our DFT code holds a lanthanide's 4f shell in the core, it uses pslibrary's PAW files with an added f projector. That projector was set by agreement with VASP, so a repeat in VASP isn't wholly independent. "}, "run_times": ["melt and quench of 2 cells with the learned potential PET-MAD, 64 runs (162 atoms): 2,085 to 5,682 s each on 4 vCPUs (AMD EPYC, Intel Xeon).", "r²SCAN relaxation in our DFT code, 128 runs (162 atoms): 158 to 825 s each on 16 vCPUs (AMD EPYC, Intel Xeon).", "HSE06 single point in our DFT code, 4 runs (162 atoms): 717 to 1,024 s each on 16 vCPUs (Intel Xeon)."]}